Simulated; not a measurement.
{"series": "On surfaces of ZnF₂, a metal atom takes 1 CH₃ in exchange for the surface's halide", "what_changes": "the face or the site", "about": "These values are gathered from the members' own records, and the series may have further members that aren't given here. A pair of members is compared in the methods that have both. The methods disagree on it if two put it in opposite orders, each by more than any stated margin, and it's otherwise too close to tell if one is within that margin. Signs are counted likewise. A percentage is null where the mean size is within the margin. Agreement between methods doesn't show that they're right.", "quantities": [{"quantity": "the energy to take up the last ligand from its acid, in eV", "methods_and_checks": ["A model of a step in thermal atomic layer etching. Materials and reagents are varied systematically, so this pair needn't be a known or workable etch. Each value is the energy of its equation's right side less the left, so a large positive one is a very unfavourable step. What isn't in square brackets is a gas. Each gas is the one written molecule, though some would condense or form dimers, as those of Al and Ga do strongly. Plane-wave PAW DFT, with no zero-point terms. Learned potentials proposed the structures, r²SCAN+rVV10 converged them, and any other method is a single point on those. RPBE has no dispersion term, so can put a state that dispersion binds, as it does a large adsorbed molecule, far too high. This sort missed our check against the temperatures at which chlorosilanes and TiCl₄ begin to etch fluoride powders, which tests only an order. Over 17 cases, the energy of an atom's whole removal from one flat face in r²SCAN+rVV10 put 28 of 38 like pairs (74%) in the measured order, where the mark was 75% and chance gives 50%. Those cases rest on seven slabs, and no other ligand or sort of surface was tested. With two or more ligands on the atom, one search alone can miss a far lower form. "], "members": [{"member": "ZnF₂(101)", "note": "[surface] + CH₄ → [Zn with 1 CH₃] + HF.", "r²SCAN+rVV10": 1.94, "HSE06-D3(BJ)": 1.84, "rev-vdW-DF2": 1.77, "RPBE": 1.89, "ωB97M-V": 1.92}, {"member": "ZnF₂(110)", "note": "[surface] + CH₄ → [Zn with 1 CH₃] + HF.", "r²SCAN+rVV10": 2.2, "HSE06-D3(BJ)": 1.92, "rev-vdW-DF2": 1.74, "RPBE": 1.41, "ωB97M-V": 2.11}, {"member": "ZnF₂(110) with one added ZnF₂ unit", "note": "[surface] + CH₄ → [Zn with 1 CH₃] + HF.", "r²SCAN+rVV10": 1.42, "HSE06-D3(BJ)": 1.1, "rev-vdW-DF2": 0.96, "RPBE": 0.55, "ωB97M-V": 1.31}], "agreement": {"margin": 0.03, "all methods but RPBE": {"on_each_member's_sign": {"agree": 3, "disagree": 0}, "on_each_pair's_order": {"agree": 2, "disagree": 0, "too_close_to_tell": 1}}, "all methods": {"on_each_member's_sign": {"agree": 3, "disagree": 0}, "on_each_pair's_order": {"agree": 2, "disagree": 1}}, "HSE06-D3(BJ) against r²SCAN+rVV10": {"on_each_member's_sign": {"agree": 3, "disagree": 0}, "on_each_pair's_order": {"agree": 3, "disagree": 0}, "mean_difference": -0.233, "mean_absolute_difference_as_percent_of_the_mean_size": 12.6, "mean_absolute_difference_in_changes_between_members_as_percent_of_their_mean_size": 28.2}, "rev-vdW-DF2 against r²SCAN+rVV10": {"on_each_member's_sign": {"agree": 3, "disagree": 0}, "on_each_pair's_order": {"agree": 2, "disagree": 0, "too_close_to_tell": 1}, "mean_difference": -0.363, "mean_absolute_difference_as_percent_of_the_mean_size": 19.6, "mean_absolute_difference_in_changes_between_members_as_percent_of_their_mean_size": 37.2}, "ωB97M-V against r²SCAN+rVV10": {"on_each_member's_sign": {"agree": 3, "disagree": 0}, "on_each_pair's_order": {"agree": 3, "disagree": 0}, "mean_difference": -0.0733, "mean_absolute_difference_as_percent_of_the_mean_size": 4.0, "mean_absolute_difference_in_changes_between_members_as_percent_of_their_mean_size": 11.5}, "RPBE against r²SCAN+rVV10": {"on_each_member's_sign": {"agree": 3, "disagree": 0}, "on_each_pair's_order": {"agree": 2, "disagree": 1}, "mean_difference": -0.57, "mean_absolute_difference_as_percent_of_the_mean_size": 30.8, "mean_absolute_difference_in_changes_between_members_as_percent_of_their_mean_size": 105.1}}}, {"quantity": "the energy for the atom to leave with its ligands, in eV", "methods_and_checks": ["A model of a step in thermal atomic layer etching. Materials and reagents are varied systematically, so this pair needn't be a known or workable etch. Each value is the energy of its equation's right side less the left, so a large positive one is a very unfavourable step. What isn't in square brackets is a gas. Each gas is the one written molecule, though some would condense or form dimers, as those of Al and Ga do strongly. Plane-wave PAW DFT, with no zero-point terms. Learned potentials proposed the structures, r²SCAN+rVV10 converged them, and any other method is a single point on those. RPBE has no dispersion term, so can put a state that dispersion binds, as it does a large adsorbed molecule, far too high. This sort missed our check against the temperatures at which chlorosilanes and TiCl₄ begin to etch fluoride powders, which tests only an order. Over 17 cases, the energy of an atom's whole removal from one flat face in r²SCAN+rVV10 put 28 of 38 like pairs (74%) in the measured order, where the mark was 75% and chance gives 50%. Those cases rest on seven slabs, and no other ligand or sort of surface was tested. With two or more ligands on the atom, one search alone can miss a far lower form. "], "members": [{"member": "ZnF₂(101)", "note": "[Zn with 1 CH₃] → [vacancy] + ZnF(CH₃).", "r²SCAN+rVV10": 2.4, "HSE06-D3(BJ)": 2.2, "rev-vdW-DF2": 1.77, "RPBE": 0.74, "ωB97M-V": 2.28}, {"member": "ZnF₂(110)", "note": "[Zn with 1 CH₃] → [vacancy] + ZnF(CH₃). In r²SCAN+rVV10 the vacancy can heal by 0.7 eV.", "r²SCAN+rVV10": 2.45, "HSE06-D3(BJ)": 2.22, "rev-vdW-DF2": 1.91, "RPBE": 0.99, "ωB97M-V": 2.33}, {"member": "ZnF₂(110) with one added ZnF₂ unit", "note": "[Zn with 1 CH₃] → [vacancy] + ZnF(CH₃).", "r²SCAN+rVV10": 1.76, "HSE06-D3(BJ)": 1.6, "rev-vdW-DF2": 1.38, "RPBE": 0.74, "ωB97M-V": 1.68}], "agreement": {"margin": 0.03, "all methods but RPBE": {"on_each_member's_sign": {"agree": 3, "disagree": 0}, "on_each_pair's_order": {"agree": 2, "disagree": 0, "too_close_to_tell": 1}}, "all methods": {"on_each_member's_sign": {"agree": 3, "disagree": 0}, "on_each_pair's_order": {"agree": 1, "disagree": 0, "too_close_to_tell": 2}}, "HSE06-D3(BJ) against r²SCAN+rVV10": {"on_each_member's_sign": {"agree": 3, "disagree": 0}, "on_each_pair's_order": {"agree": 2, "disagree": 0, "too_close_to_tell": 1}, "mean_difference": -0.197, "mean_absolute_difference_as_percent_of_the_mean_size": 8.9, "mean_absolute_difference_in_changes_between_members_as_percent_of_their_mean_size": 10.1}, "rev-vdW-DF2 against r²SCAN+rVV10": {"on_each_member's_sign": {"agree": 3, "disagree": 0}, "on_each_pair's_order": {"agree": 3, "disagree": 0}, "mean_difference": -0.517, "mean_absolute_difference_as_percent_of_the_mean_size": 23.4, "mean_absolute_difference_in_changes_between_members_as_percent_of_their_mean_size": 36.2}, "ωB97M-V against r²SCAN+rVV10": {"on_each_member's_sign": {"agree": 3, "disagree": 0}, "on_each_pair's_order": {"agree": 3, "disagree": 0}, "mean_difference": -0.107, "mean_absolute_difference_as_percent_of_the_mean_size": 4.8, "mean_absolute_difference_in_changes_between_members_as_percent_of_their_mean_size": 5.8}, "RPBE against r²SCAN+rVV10": {"on_each_member's_sign": {"agree": 3, "disagree": 0}, "on_each_pair's_order": {"agree": 2, "disagree": 0, "too_close_to_tell": 1}, "mean_difference": -1.38, "mean_absolute_difference_as_percent_of_the_mean_size": 62.6, "mean_absolute_difference_in_changes_between_members_as_percent_of_their_mean_size": 92.8}}}, {"quantity": "the energy of the whole removal from this site, in eV", "methods_and_checks": ["A model of a step in thermal atomic layer etching. Materials and reagents are varied systematically, so this pair needn't be a known or workable etch. Each value is the energy of its equation's right side less the left, so a large positive one is a very unfavourable step. What isn't in square brackets is a gas. Each gas is the one written molecule, though some would condense or form dimers, as those of Al and Ga do strongly. Plane-wave PAW DFT, with no zero-point terms. Learned potentials proposed the structures, r²SCAN+rVV10 converged them, and any other method is a single point on those. RPBE has no dispersion term, so can put a state that dispersion binds, as it does a large adsorbed molecule, far too high. This sort missed our check against the temperatures at which chlorosilanes and TiCl₄ begin to etch fluoride powders, which tests only an order. Over 17 cases, the energy of an atom's whole removal from one flat face in r²SCAN+rVV10 put 28 of 38 like pairs (74%) in the measured order, where the mark was 75% and chance gives 50%. Those cases rest on seven slabs, and no other ligand or sort of surface was tested. With two or more ligands on the atom, one search alone can miss a far lower form. "], "members": [{"member": "ZnF₂(101)", "note": "[surface] + CH₄ → [vacancy] + ZnF(CH₃) + HF.", "r²SCAN+rVV10": 4.34, "HSE06-D3(BJ)": 4.04, "rev-vdW-DF2": 3.54, "RPBE": 2.63, "ωB97M-V": 4.19}, {"member": "ZnF₂(110)", "note": "[surface] + CH₄ → [vacancy] + ZnF(CH₃) + HF. In r²SCAN+rVV10 the vacancy can heal by 0.7 eV.", "r²SCAN+rVV10": 4.65, "HSE06-D3(BJ)": 4.14, "rev-vdW-DF2": 3.64, "RPBE": 2.4, "ωB97M-V": 4.44}, {"member": "ZnF₂(110) with one added ZnF₂ unit", "note": "[surface] + CH₄ → [vacancy] + ZnF(CH₃) + HF.", "r²SCAN+rVV10": 3.18, "HSE06-D3(BJ)": 2.71, "rev-vdW-DF2": 2.34, "RPBE": 1.3, "ωB97M-V": 2.99}], "agreement": {"margin": 0.03, "all methods but RPBE": {"on_each_member's_sign": {"agree": 3, "disagree": 0}, "on_each_pair's_order": {"agree": 3, "disagree": 0}}, "all methods": {"on_each_member's_sign": {"agree": 3, "disagree": 0}, "on_each_pair's_order": {"agree": 2, "disagree": 1}}, "HSE06-D3(BJ) against r²SCAN+rVV10": {"on_each_member's_sign": {"agree": 3, "disagree": 0}, "on_each_pair's_order": {"agree": 3, "disagree": 0}, "mean_difference": -0.427, "mean_absolute_difference_as_percent_of_the_mean_size": 10.5, "mean_absolute_difference_in_changes_between_members_as_percent_of_their_mean_size": 14.3}, "rev-vdW-DF2 against r²SCAN+rVV10": {"on_each_member's_sign": {"agree": 3, "disagree": 0}, "on_each_pair's_order": {"agree": 3, "disagree": 0}, "mean_difference": -0.883, "mean_absolute_difference_as_percent_of_the_mean_size": 21.8, "mean_absolute_difference_in_changes_between_members_as_percent_of_their_mean_size": 14.3}, "ωB97M-V against r²SCAN+rVV10": {"on_each_member's_sign": {"agree": 3, "disagree": 0}, "on_each_pair's_order": {"agree": 3, "disagree": 0}, "mean_difference": -0.183, "mean_absolute_difference_as_percent_of_the_mean_size": 4.5, "mean_absolute_difference_in_changes_between_members_as_percent_of_their_mean_size": 4.1}, "RPBE against r²SCAN+rVV10": {"on_each_member's_sign": {"agree": 3, "disagree": 0}, "on_each_pair's_order": {"agree": 2, "disagree": 1}, "mean_difference": -1.95, "mean_absolute_difference_as_percent_of_the_mean_size": 48.0, "mean_absolute_difference_in_changes_between_members_as_percent_of_their_mean_size": 36.7}}}, {"quantity": "the energy to take up the last ligand from another reagent, in eV", "methods_and_checks": ["A model of a step in thermal atomic layer etching. Materials and reagents are varied systematically, so this pair needn't be a known or workable etch. Each value is the energy of its equation's right side less the left, so a large positive one is a very unfavourable step. What isn't in square brackets is a gas. Each gas is the one written molecule, though some would condense or form dimers, as those of Al and Ga do strongly. Plane-wave PAW DFT, with no zero-point terms. Learned potentials proposed the structures, r²SCAN+rVV10 converged them, and any other method is a single point on those. RPBE has no dispersion term, so can put a state that dispersion binds, as it does a large adsorbed molecule, far too high. This sort missed our check against the temperatures at which chlorosilanes and TiCl₄ begin to etch fluoride powders, which tests only an order. Over 17 cases, the energy of an atom's whole removal from one flat face in r²SCAN+rVV10 put 28 of 38 like pairs (74%) in the measured order, where the mark was 75% and chance gives 50%. Those cases rest on seven slabs, and no other ligand or sort of surface was tested. With two or more ligands on the atom, one search alone can miss a far lower form. "], "members": [{"member": "ZnF₂(101)", "note": "[surface] + Al(CH₃)₃ → [Zn with 1 CH₃] + AlF(CH₃)₂.", "r²SCAN+rVV10": -0.23, "HSE06-D3(BJ)": -0.2, "rev-vdW-DF2": -0.33, "ωB97M-V": -0.2}, {"member": "ZnF₂(110)", "note": "[surface] + Al(CH₃)₃ → [Zn with 1 CH₃] + AlF(CH₃)₂.", "r²SCAN+rVV10": 0.03, "HSE06-D3(BJ)": -0.12, "rev-vdW-DF2": -0.37, "RPBE": -0.65, "ωB97M-V": -0.01}, {"member": "ZnF₂(110) with one added ZnF₂ unit", "note": "[surface] + Al(CH₃)₃ → [Zn with 1 CH₃] + AlF(CH₃)₂.", "r²SCAN+rVV10": -0.75, "HSE06-D3(BJ)": -0.94, "rev-vdW-DF2": -1.14, "RPBE": -1.51, "ωB97M-V": -0.81}]}, {"quantity": "the energy of the whole removal from this site by that reagent, in eV", "methods_and_checks": ["A model of a step in thermal atomic layer etching. Materials and reagents are varied systematically, so this pair needn't be a known or workable etch. Each value is the energy of its equation's right side less the left, so a large positive one is a very unfavourable step. What isn't in square brackets is a gas. Each gas is the one written molecule, though some would condense or form dimers, as those of Al and Ga do strongly. Plane-wave PAW DFT, with no zero-point terms. Learned potentials proposed the structures, r²SCAN+rVV10 converged them, and any other method is a single point on those. RPBE has no dispersion term, so can put a state that dispersion binds, as it does a large adsorbed molecule, far too high. This sort missed our check against the temperatures at which chlorosilanes and TiCl₄ begin to etch fluoride powders, which tests only an order. Over 17 cases, the energy of an atom's whole removal from one flat face in r²SCAN+rVV10 put 28 of 38 like pairs (74%) in the measured order, where the mark was 75% and chance gives 50%. Those cases rest on seven slabs, and no other ligand or sort of surface was tested. With two or more ligands on the atom, one search alone can miss a far lower form. "], "members": [{"member": "ZnF₂(101)", "note": "[surface] + Al(CH₃)₃ → [vacancy] + ZnF(CH₃) + AlF(CH₃)₂.", "r²SCAN+rVV10": 2.17, "HSE06-D3(BJ)": 2.0, "rev-vdW-DF2": 1.44, "RPBE": 0.57, "ωB97M-V": 2.08}, {"member": "ZnF₂(110)", "note": "[surface] + Al(CH₃)₃ → [vacancy] + ZnF(CH₃) + AlF(CH₃)₂. In r²SCAN+rVV10 the vacancy can heal by 0.7 eV.", "r²SCAN+rVV10": 2.48, "HSE06-D3(BJ)": 2.1, "rev-vdW-DF2": 1.54, "RPBE": 0.34, "ωB97M-V": 2.33}, {"member": "ZnF₂(110) with one added ZnF₂ unit", "note": "[surface] + Al(CH₃)₃ → [vacancy] + ZnF(CH₃) + AlF(CH₃)₂.", "r²SCAN+rVV10": 1.01, "HSE06-D3(BJ)": 0.67, "rev-vdW-DF2": 0.23, "RPBE": -0.76, "ωB97M-V": 0.88}], "agreement": {"margin": 0.03, "all methods but RPBE": {"on_each_member's_sign": {"agree": 3, "disagree": 0}, "on_each_pair's_order": {"agree": 3, "disagree": 0}}, "all methods": {"on_each_member's_sign": {"agree": 2, "disagree": 1}, "on_each_pair's_order": {"agree": 2, "disagree": 1}}, "HSE06-D3(BJ) against r²SCAN+rVV10": {"on_each_member's_sign": {"agree": 3, "disagree": 0}, "on_each_pair's_order": {"agree": 3, "disagree": 0}, "mean_difference": -0.297, "mean_absolute_difference_as_percent_of_the_mean_size": 15.7, "mean_absolute_difference_in_changes_between_members_as_percent_of_their_mean_size": 14.3}, "rev-vdW-DF2 against r²SCAN+rVV10": {"on_each_member's_sign": {"agree": 3, "disagree": 0}, "on_each_pair's_order": {"agree": 3, "disagree": 0}, "mean_difference": -0.817, "mean_absolute_difference_as_percent_of_the_mean_size": 43.3, "mean_absolute_difference_in_changes_between_members_as_percent_of_their_mean_size": 14.3}, "ωB97M-V against r²SCAN+rVV10": {"on_each_member's_sign": {"agree": 3, "disagree": 0}, "on_each_pair's_order": {"agree": 3, "disagree": 0}, "mean_difference": -0.123, "mean_absolute_difference_as_percent_of_the_mean_size": 6.5, "mean_absolute_difference_in_changes_between_members_as_percent_of_their_mean_size": 4.1}, "RPBE against r²SCAN+rVV10": {"on_each_member's_sign": {"agree": 2, "disagree": 1}, "on_each_pair's_order": {"agree": 2, "disagree": 1}, "mean_difference": -1.84, "mean_absolute_difference_as_percent_of_the_mean_size": 97.3, "mean_absolute_difference_in_changes_between_members_as_percent_of_their_mean_size": 36.7}}}]}